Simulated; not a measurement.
{"material": "amorphous SiO₂/largely crystalline HfO₂ with an oxide layer of 50% P and 50% Zr", "family": "dipole layers between amorphous silica and largely crystalline hafnia", "design": {"dopant": "Zr", "codopant": "P", "share": 50}, "added_cations_1e14_per_cm2": {"P": 3.63, "Zr": 3.63}, "method": "Learned potentials made this structure. NEP89 quenched the two films, and PET-MAD relaxed them, and then, with every mass set to 25 u, melted the middle of the stack at 5000 K, held it at 3200 K for 4.5 ps, cooled it to 1400 K in 9 ps and then to 100 K, and relaxed it. r²SCAN at 500 eV (PAW, Γ point, dipole correction) then relaxed it for up to 12 steps, towards 0.12 eV/Å. Atoms tagged 0 stayed where the potentials put them, and those tagged 2 moved as one body. The undoped stacks' and crystalline oxides' values were calculated beforehand in the DFT code, with the same PAW files. A threshold shift is the vacuum step of a blank, which is the same stack with a layer of HfO₂, less this stack's. In trials with P alone, no chain of bonds joined the silica to the hafnia in 3 of 16 cells. The shift of such a cell is that of two separate faces with the oxide between them, and not of a bonded gate stack.", "check_against_measurements": "This method missed its check: for six elements, differences between mean shifts were 0.32 V off, where 0.25 was allowed and predicting no change gives 0.44. That supports a large change's direction, and not its size. The other quantities are unchecked. No measured shift was compared for P. No measured shift was compared for Zr.", "limits": "There is no silicon channel, gate metal or fixed charge, and the layer was put at the interface by hand. The potentials have no explicit long-range electrostatics. PET-MAD's energies favour large dipoles more than r²SCAN's do, so it probably exaggerates differences between layers. The slab's free faces can set its gap. The melt's height is fixed by an assumed volume for each oxide, which the added thickness mostly repeats.", "note": "This is one small glass. Its step scatters from glass to glass by 0.6 to 1.2 V, depending on the layer, so only the mean of many is a prediction. A state's shares are as the DFT code divides it among the atoms, and another division would give other shares.", "zero_of_the_shifts": "The blank only adds HfO₂ to HfO₂, which should shift nothing, yet its vacuum step lies 0.26 ± 0.05 V from that of the stack with no layer, for an unknown cause. So the zero of these shifts is unsure by about that much, and those from the blank were mostly more negative than the measured ones.", "threshold_shift_of_all_cells_V": {"mean": -0.347, "standard_error": 0.082, "cells": 127, "mean_from_the_stack_with_no_layer": -0.082}, "r2SCAN": {"vacuum_step_hafnia_less_silica_eV": -1.621, "slab_gap_eV": 3.76, "highest_filled_state_shares": {"O": 0.96, "Si": 0.04, "Hf": 0.0, "P": 0.0, "Zr": 0.0}, "lowest_empty_state_shares": {"O": 0.38, "Si": 0.0, "Hf": 0.27, "P": 0.01, "Zr": 0.34}, "threshold_shift_V": 0.476, "largest_force_left_eV_per_angstrom": 0.191, "dopants": {"P": {"effective_coordination_number": 3.95, "oxygen_bond_angstrom": 1.537, "share_of_its_oxygens_on_Si": 0.25, "share_of_its_oxygens_on_Hf": 0.5}, "Zr": {"effective_coordination_number": 4.94, "oxygen_bond_angstrom": 2.064, "share_of_its_oxygens_on_Si": 0.17, "share_of_its_oxygens_on_Hf": 0.5}}, "Si_O_Si_bridges": 44, "oxygens_on_one_Si": 9, "O_O_bonds": 0}, "structure_from_the_learned_potentials": {"cell_angstrom": [10.5, 10.5, 30.0], "elements": "O O O O O O O O O Si O O Si Si O Si Si Si O O O O O O O Si O O O O O Si O O O O O O O O O O Si Si Si O Si O O O Si O O O Si Si O O Si Si Si O Si O Si Si O O Si O Si Si O Hf O O Hf Hf Hf O O Hf Hf O O O O Hf O O O O Hf Hf Hf Hf Hf O O O O Hf Hf O O O Hf O Hf O O O Hf Hf O O Hf O O Hf O Hf O O O Hf Hf O O O O O O Hf O O O O O O O O O O O P Zr O O O O O O O O P O O Zr O P O O Zr P O O O O Zr", "tags": "01101110110101000101001000100111001000011100110111111101000100000100111121112212122111121122111111222112222212221121222222121221111122122212111111111111111111111111111111", "positions_angstrom": [[2.528, 2.356, 7.989], [3.042, 8.072, 11.116], [9.343, 0.607, 10.537], [9.384, 2.866, 5.716], [1.135, 2.102, 12.892], [0.561, 4.574, 11.942], [9.468, 9.183, 13.475], [5.701, 1.542, 8.374], [4.715, 1.636, 10.696], [1.737, 7.924, 10.165], [9.777, 0.232, 5.986], [0.831, 6.775, 10.805], [1.121, 2.605, 8.763], [8.35, 1.605, 11.315], [4.651, 5.591, 5.446], [5.046, 5.304, 8.601], [5.757, 1.38, 6.761], [9.697, 9.614, 10.045], [10.267, 6.33, 7.802], [7.766, 0.91, 12.647], [6.161, 8.542, 8.104], [0.676, 4.146, 8.606], [4.788, 9.785, 12.138], [8.3, 8.687, 6.434], [2.06, 7.514, 8.587], [2.782, 2.344, 6.37], [2.641, 0.414, 11.52], [6.246, 7.569, 5.661], [6.214, 5.723, 7.569], [8.742, 8.645, 10.968], [0.78, 9.25, 10.214], [10.173, 5.83, 11.364], [2.756, 3.814, 5.682], [6.211, 10.37, 6.287], [7.224, 2.26, 10.378], [10.495, 1.789, 7.922], [9.468, 9.701, 8.44], [2.093, 6.323, 6.277], [4.251, 1.66, 6.148], [4.319, 9.687, 9.546], [1.109, 2.394, 10.357], [5.793, 8.011, 10.866], [6.706, 8.83, 6.607], [8.045, 3.649, 6.303], [4.151, 0.128, 10.909], [3.502, 1.59, 13.825], [3.29, 5.213, 6.265], [7.137, 8.231, 13.376], [9.326, 2.795, 11.801], [4.598, 6.753, 9.186], [2.268, 0.941, 12.978], [5.447, 4.014, 9.522], [4.91, 1.869, 16.051], [9.228, 6.611, 12.453], [1.117, 7.121, 7.316], [3.453, 1.984, 15.395], [1.428, 1.684, 5.722], [7.371, 4.934, 5.474], [9.78, 4.975, 8.568], [0.421, 2.981, 11.717], [6.162, 5.963, 5.963], [6.855, 2.518, 6.326], [9.676, 9.382, 6.87], [8.59, 4.231, 7.742], [10.389, 1.69, 6.29], [5.22, 8.261, 9.376], [3.717, 4.89, 7.795], [0.492, 8.458, 6.624], [4.505, 8.117, 11.925], [9.29, 5.304, 10.082], [5.758, 2.417, 9.726], [8.59, 8.149, 12.556], [3.706, 8.862, 24.554], [3.756, 3.96, 19.474], [7.32, 2.45, 20.404], [5.285, 2.726, 18.835], [1.957, 2.462, 24.123], [1.958, 7.711, 24.121], [0.37, 4.161, 19.186], [7.209, 6.422, 24.49], [2.054, 2.805, 19.123], [3.706, 5.047, 23.023], [5.457, 7.71, 24.122], [4.567, 9.324, 16.413], [9.259, 8.169, 17.045], [0.239, 3.942, 17.086], [5.334, 8.317, 19.34], [0.211, 10.297, 23.023], [0.107, 5.354, 20.825], [3.233, 7.524, 18.157], [0.205, 3.612, 24.547], [5.456, 9.177, 22.734], [2.057, 1.143, 20.33], [5.463, 1.356, 20.375], [5.523, 6.578, 20.436], [5.824, 8.515, 14.973], [7.043, 4.0, 19.156], [5.423, 5.233, 18.89], [0.208, 6.423, 24.49], [3.709, 1.172, 24.496], [1.958, 3.926, 22.732], [7.33, 9.055, 19.42], [6.617, 1.354, 16.776], [8.96, 9.181, 22.73], [1.96, 1.2, 22.542], [8.961, 6.452, 22.536], [8.957, 2.46, 24.116], [0.208, 8.864, 24.547], [8.988, 1.152, 20.441], [7.204, 3.61, 24.543], [5.454, 1.198, 22.536], [7.208, 1.171, 24.487], [8.907, 6.469, 20.41], [0.048, 9.256, 18.412], [5.457, 6.449, 22.538], [5.97, 0.185, 18.48], [5.456, 2.461, 24.117], [8.957, 3.929, 22.728], [8.963, 1.201, 22.534], [0.207, 5.046, 23.021], [1.96, 6.448, 22.538], [7.208, 10.294, 23.021], [7.16, 10.459, 20.875], [3.707, 3.613, 24.549], [1.022, 9.379, 16.414], [7.206, 5.046, 23.021], [3.707, 10.295, 23.027], [10.246, 4.271, 14.591], [1.925, 10.19, 18.788], [8.872, 0.055, 18.674], [3.891, 5.342, 20.906], [3.839, 0.016, 20.493], [1.96, 9.175, 22.73], [8.959, 7.713, 24.118], [8.934, 4.838, 18.999], [3.707, 6.421, 24.493], [0.208, 1.171, 24.493], [5.455, 3.927, 22.727], [0.268, 0.108, 20.838], [7.208, 8.862, 24.547], [3.803, 2.504, 20.867], [9.356, 8.379, 19.834], [7.157, 5.255, 20.86], [2.74, 5.845, 14.075], [8.071, 2.103, 15.338], [1.208, 0.048, 15.485], [4.007, 9.436, 18.263], [1.638, 6.423, 16.53], [10.392, 0.82, 15.346], [7.012, 10.249, 15.504], [2.204, 5.286, 18.654], [6.922, 7.687, 16.362], [10.257, 2.546, 20.073], [7.625, 2.977, 17.535], [0.815, 7.34, 18.698], [8.15, 7.12, 17.051], [2.352, 0.946, 16.103], [4.576, 6.378, 12.384], [1.456, 4.768, 15.367], [4.008, 8.161, 13.698], [4.06, 6.544, 13.832], [8.476, 5.774, 16.408], [7.668, 6.983, 18.528], [8.572, 0.284, 14.309], [1.993, 6.682, 17.991], [7.194, 7.732, 20.908], [2.853, 3.442, 15.658], [5.093, 6.444, 14.942], [1.707, 10.249, 14.023], [9.023, 3.8, 16.069]]}, "structure_after_r2SCAN": {"cell_angstrom": [10.5, 10.5, 30.0], "elements": "O O O O O O O O O Si O O Si Si O Si Si Si O O O O O O O Si O O O O O Si O O O O O O O O O O Si Si Si O Si O O O Si O O O Si Si O O Si Si Si O Si O Si Si O O Si O Si Si O Hf O O Hf Hf Hf O O Hf Hf O O O O Hf O O O O Hf Hf Hf Hf Hf O O O O Hf Hf O O O Hf O Hf O O O Hf Hf O O Hf O O Hf O Hf O O O Hf Hf O O O O O O Hf O O O O O O O O O O O P Zr O O O O O O O O P O O Zr O P O O Zr P O O O O Zr", "tags": "01101110110101000101001000100111001000011100110111111101000100000100111121112212122111121122111111222112222212221121222222121221111122122212111111111111111111111111111111", "positions_angstrom": [[2.528, 2.356, 7.989], [3.08, 8.0, 11.146], [9.388, 0.557, 10.524], [9.384, 2.866, 5.716], [1.385, 2.142, 12.874], [0.569, 4.498, 11.895], [9.728, 9.202, 13.234], [5.701, 1.542, 8.374], [4.892, 1.579, 10.746], [1.786, 7.891, 10.17], [9.777, 0.232, 5.986], [0.882, 6.72, 10.777], [1.121, 2.605, 8.763], [8.373, 1.54, 11.283], [4.651, 5.591, 5.446], [5.046, 5.304, 8.601], [5.757, 1.38, 6.761], [9.773, 9.587, 10.011], [10.267, 6.33, 7.802], [7.622, 0.735, 12.459], [6.161, 8.542, 8.104], [0.676, 4.146, 8.606], [4.773, 9.707, 12.158], [8.3, 8.687, 6.434], [2.06, 7.514, 8.587], [2.782, 2.344, 6.37], [2.719, 0.414, 11.422], [6.246, 7.569, 5.661], [6.214, 5.723, 7.569], [8.84, 8.534, 10.848], [0.846, 9.228, 10.211], [10.234, 5.768, 11.328], [2.756, 3.814, 5.682], [6.211, 10.37, 6.287], [7.353, 2.32, 10.31], [10.495, 1.789, 7.922], [9.468, 9.701, 8.44], [2.093, 6.323, 6.277], [4.251, 1.66, 6.148], [4.364, 9.654, 9.555], [1.077, 2.341, 10.346], [5.872, 8.013, 10.862], [6.706, 8.83, 6.607], [8.045, 3.649, 6.303], [4.248, 0.094, 10.909], [3.683, 1.308, 13.794], [3.29, 5.213, 6.265], [7.423, 8.325, 13.32], [9.409, 2.576, 11.989], [4.614, 6.746, 9.208], [2.393, 0.873, 12.91], [5.464, 4.002, 9.512], [5.02, 1.214, 16.118], [9.342, 6.558, 12.446], [1.117, 7.121, 7.316], [3.675, 1.636, 15.379], [1.428, 1.684, 5.722], [7.371, 4.934, 5.474], [9.78, 4.975, 8.568], [0.478, 2.899, 11.753], [6.162, 5.963, 5.963], [6.855, 2.518, 6.326], [9.676, 9.382, 6.87], [8.59, 4.231, 7.742], [10.389, 1.69, 6.29], [5.259, 8.242, 9.383], [3.717, 4.89, 7.795], [0.492, 8.458, 6.624], [4.568, 8.044, 11.914], [9.291, 5.28, 10.084], [5.84, 2.418, 9.722], [8.814, 8.109, 12.434], [4.434, 8.073, 24.347], [4.474, 3.227, 19.228], [8.016, 1.712, 20.24], [6.049, 1.965, 18.542], [2.686, 1.673, 23.916], [2.686, 6.922, 23.914], [1.068, 3.396, 18.954], [7.937, 5.632, 24.283], [2.776, 2.064, 18.871], [4.435, 4.258, 22.816], [6.186, 6.921, 23.915], [4.999, 8.622, 16.431], [9.996, 7.064, 16.887], [0.786, 3.362, 16.896], [6.005, 7.611, 19.343], [0.939, 9.508, 22.816], [0.825, 4.549, 20.627], [4.009, 6.722, 18.216], [0.933, 2.823, 24.34], [6.184, 8.388, 22.527], [2.679, 0.423, 20.114], [6.186, 0.616, 20.193], [6.25, 5.797, 20.238], [6.238, 7.987, 15.019], [7.822, 3.26, 18.96], [6.155, 4.442, 18.687], [0.936, 5.634, 24.283], [4.437, 0.383, 24.289], [2.686, 3.137, 22.525], [7.985, 8.293, 19.275], [6.866, 0.916, 16.764], [9.688, 8.392, 22.523], [2.688, 0.41, 22.335], [9.689, 5.663, 22.329], [9.686, 1.671, 23.909], [0.936, 8.075, 24.34], [9.688, 0.396, 20.238], [7.933, 2.821, 24.336], [6.182, 0.409, 22.329], [7.937, 0.382, 24.28], [9.626, 5.721, 20.238], [0.648, 8.495, 18.17], [6.186, 5.66, 22.331], [6.53, -0.542, 18.389], [6.184, 1.672, 23.91], [9.685, 3.14, 22.522], [9.691, 0.412, 22.327], [0.935, 4.257, 22.814], [2.688, 5.659, 22.331], [7.936, 9.505, 22.814], [7.876, 9.718, 20.7], [4.436, 2.824, 24.342], [0.95, 9.268, 16.19], [7.935, 4.257, 22.814], [4.436, 9.506, 22.82], [10.634, 3.931, 14.498], [2.567, 9.454, 18.562], [9.537, -0.738, 18.524], [4.611, 4.564, 20.687], [4.475, -0.712, 20.336], [2.688, 8.386, 22.523], [9.687, 6.924, 23.911], [9.645, 4.158, 18.83], [4.435, 5.632, 24.286], [0.936, 0.382, 24.286], [6.183, 3.138, 22.52], [0.955, -0.675, 20.644], [7.936, 8.073, 24.34], [4.547, 1.78, 20.598], [9.976, 7.613, 19.596], [7.886, 4.483, 20.669], [3.052, 5.563, 13.978], [7.943, 1.775, 15.111], [1.182, -0.011, 15.337], [4.61, 8.707, 18.33], [2.278, 5.979, 16.539], [10.374, 0.822, 15.222], [7.261, 9.792, 15.565], [2.854, 4.555, 18.501], [7.624, 7.068, 16.108], [11.042, 1.733, 19.859], [8.483, 2.048, 17.497], [1.587, 6.714, 18.775], [8.689, 6.276, 16.879], [2.33, 0.828, 15.986], [4.69, 6.221, 12.164], [1.852, 4.411, 15.297], [4.358, 7.883, 13.688], [4.358, 6.249, 13.657], [8.73, 4.845, 16.344], [8.167, 6.262, 18.352], [8.443, -0.001, 14.069], [2.695, 6.02, 18.004], [7.922, 6.957, 20.766], [3.345, 3.181, 15.602], [5.492, 5.997, 14.649], [1.672, 10.206, 13.881], [9.526, 2.975, 15.806]]}, "run_times": ["melt and quench of 2 cells with the learned potential PET-MAD, 64 runs (170 atoms): 2,089 to 5,265 s each on 4 vCPUs (AMD EPYC, Intel Xeon).", "r²SCAN relaxation, 128 runs (170 atoms): 126 to 1,198 s each on 16 vCPUs (AMD EPYC, Intel Xeon).", "HSE06 single point, 4 runs (170 atoms): 763 to 935 s each on 16 vCPUs (Intel Xeon)."]}